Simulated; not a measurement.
{"formula": "ZrP2O6F2", "space_group": "P-3m1", "property": "Seebeck coefficient against doping and temperature", "of": {"carriers": "holes"}, "method": {"name": "Boltzmann equation at a constant relaxation time, on r²SCAN's bands with spin–orbit coupling and without rVV10", "program": "The DFT code and BoltzTraP2 26.3.1", "known_error": "In our only tests with gaps over 1 eV in r²SCAN, on three oxides and TiCoSb, whose gaps reach 2.2 eV, it fell short of all 14 measured coefficients, typically by a third."}, "notes": ["BoltzTraP2 interpolated the bands from 54 k-points that symmetry leaves distinct, and misses further points near the edges by about 1 meV.", "Each mass is that of one parabolic band with as many holes and the same conductivity or Seebeck coefficient.", "While one sign of carrier conducts, the coefficient depends on how the relaxation time changes with energy, and not on its length. The second set of values has scattering in proportion to the density of states, which in doped crystals missed measurements by more, nearly always falling short, and sometimes had the wrong sign.", "The highest power factor is sought among the dopings of 10¹⁷ to 10²¹ per cm³ that give the coefficient the carriers' own sign, and leave the Fermi level within 0.5 eV of the gap.", "Doping only moves the Fermi level in the static crystal's bands, which is crude at 10²¹ per cm³. Phonon drag and polarons are left out, and whether the crystal can be so doped or so heated isn't calculated.", "The remaining notes are on the crystal's structure and ground state.", "The gap in r²SCAN+rVV10 is typically 20 to 30% too narrow, by our tests."], "caution": "Some of these results are doubtful; see the notes after them.", "structure": {"cell": {"a": 5.464, "c": 5.695}, "sites": [["Zr", "1a", 0, 0, 0], ["P", "2d", "1/3", "2/3", 0.2771], ["O", "6i", 0.1796, 0.8204, 0.2067], ["F", "2d", "1/3", "2/3", 0.549]], "relaxed_in": "r²SCAN+rVV10", "starting_structure": "a calculated one, made by putting other elements into a structure from the Materials Project or the Crystallography Open Database and relaxing it with the learned potential PET-OMat"}, "values": {"net_doping_per_cm3": [1e+18, 1e+19, 1e+20, 1e+21], "seebeck_coefficient_microvolt_per_K": {"300 K": [652, 454, 258, 78], "600 K": [717, 519, 321, 128], "900 K": [753, 555, 356, 160]}, "seebeck_coefficient_with_scattering_by_density_of_states_microvolt_per_K": {"300 K": [617, 419, 230, 68], "600 K": [694, 496, 299, 108], "900 K": [727, 529, 331, 133]}, "seebeck_coefficient_by_axis_microvolt_per_K": {"a": {"300 K": [653, 455, 259, 79], "600 K": [718, 520, 322, 128], "900 K": [753, 555, 357, 161]}, "c": {"300 K": [580, 382, 184, 12], "600 K": [641, 442, 244, 53], "900 K": [690, 493, 295, 115]}}, "conductivity_over_relaxation_time_1e18_per_ohm_m_s": {"300 K": [0.012, 0.12, 1.1, 10], "600 K": [0.01, 0.1, 1.0, 9.6], "900 K": [0.0091, 0.091, 0.9, 8.3]}, "conductivity_over_relaxation_time_by_axis_1e18_per_ohm_m_s": {"a": {"300 K": [0.017, 0.17, 1.7, 16], "600 K": [0.016, 0.16, 1.5, 14], "900 K": [0.014, 0.14, 1.3, 12]}, "c": {"300 K": [0.00058, 0.0057, 0.05, 0.18], "600 K": [0.00029, 0.0029, 0.027, 0.14], "900 K": [0.00018, 0.0018, 0.017, 0.11]}}, "fermi_level_below_the_valence_band_top_eV": {"300 K": [-0.13, -0.07, -0.01, 0.1], "600 K": [-0.32, -0.2, -0.08, 0.08], "900 K": [-0.52, -0.34, -0.16, 0.05]}, "conductivity_mass_in_electron_masses": {"300 K": [2.4, 2.4, 2.5, 2.7], "600 K": [2.7, 2.7, 2.7, 2.9], "900 K": [3.1, 3.1, 3.1, 3.4]}, "seebeck_mass_in_electron_masses": {"300 K": [3.4, 3.4, 3.4, 2.7], "600 K": [2.8, 2.8, 2.8, 2.4], "900 K": [2.5, 2.5, 2.5, 2.2]}, "highest_power_factor_over_relaxation_time_1e10_W_per_m_K2_s": {"300 K": 9.4, "600 K": 17, "900 K": 22}, "doping_at_that_power_factor_per_cm3": {"300 K": 3e+20, "600 K": 6e+20, "900 K": 8e+20}, "seebeck_coefficient_at_that_power_factor_microvolt_per_K": {"300 K": 163, "600 K": 175, "900 K": 183}, "gap_of_these_bands_eV": 4.81}, "ground_state": {"method": "r²SCAN+rVV10", "program": "dft", "energy_above_hull_meV_per_atom": 0, "magnetic_order": "none"}, "notes_on_the_results": {"notes": ["The bands have a gap of 4.81 eV, against a gap of 4.81 eV without spin–orbit coupling.", "Within 0.3 eV of their top, the valence bands have maxima at Γ (one valley).", "The values without an axis are for grains of all orientations side by side. It can conduct under 5% as well along c as it does at best, so the coefficient there is of little use.", "The remaining notes are on the crystal's structure and ground state.", "The crystal's relaxation moved far from the starting structure."]}, "run_times": {"this_property": ["r²SCAN single point, 2 runs (11 atoms): 6 s (72 k-points) and 8 s (336 k-points) on 4 vCPUs (AMD EPYC).", "r²SCAN single point with band energies, 2 runs (11 atoms, 72 k-points): 6 s (bands at 3 k-points) and 7 s (bands at 74 k-points) on 4 vCPUs (AMD EPYC).", "r²SCAN+SOC single point with band energies, 2 runs (11 atoms, 72 k-points): 9 s (bands at 42 k-points) and 14 s (bands at 32 k-points) on 16 vCPUs (Intel Xeon).", "BoltzTraP2, band interpolation and Boltzmann transport (11 atoms, 9 bands, 54 irreducible k-points): 5 s on 4 vCPUs (AMD EPYC).", "BoltzTraP2, band interpolation and search for valleys (11 atoms, 9 bands, 54 irreducible k-points): 2 s on 4 vCPUs (AMD EPYC).", "Together these used 8.4 vCPU-minutes."]}}